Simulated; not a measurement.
{"formula": "Mg3HgS4", "space_group": "P-43m", "property": "point defect", "of": {"defect": "interstitial Mg"}, "method": {"name": "r²SCAN supercell at one k-point, searched from several starting structures in PBEsol, corrected for its size, and set against HSE06's band edges", "program": "VASP 6.6.1, with our DFT code for the band edges and the permittivity, and pydefect 0.10.1 for the correction"}, "notes": ["Charges from +2 to 0 were calculated, in a supercell of 48 atoms whose images lie 9.9 Å apart. There, at one mean-value k-point, away from Γ, VASP relaxed seven defect structures with PBEsol, and then, with r²SCAN, the best at each charge that the defect held. A relaxation stops, often at its first step in the second functional, once it is predicted to gain under 4 meV more in the first or 8 meV in the second, and that gain is counted. One that runs out of steps may have up to 50 meV left. The size correction (after Kumagai and Oba) uses a static permittivity of 8.5.", "Only its likeliest places were calculated, so a lower one may have been missed. Only the nearest neighbours are listed, so longer bonds may be left out. HSE06 often makes so wide a gap too narrow, by a few tenths of an eV or, in the widest, by over 2 eV, so levels may lie further from one edge or both than is given, and one just inside the true gap may be missed. The edges' error also passes into the formation energies of charged states, and of those with a shallow or localised carrier.", "The remaining notes are on the crystal's structure and ground state.", "The gap in r²SCAN is typically 20 to 30% too narrow, by our tests."], "caution": "Some of these results are doubtful; see the notes after them.", "structure": {"cell": {"a": 5.724}, "sites": [["Mg", "3c", 0, 0.5, 0.5], ["Hg", "1a", 0, 0, 0], ["S", "4e", 0.2587, 0.2587, 0.2587]], "relaxed_in": "r²SCAN", "starting_structure": "a calculated one, made by putting other elements into a structure from the Materials Project or the Crystallography Open Database and relaxing it with the learned potential PET-OMat"}, "values": {"host_band_gap_eV": 2.98, "stable_charges": null, "transition_levels": [{"charges": "+2/+1", "above_valence_band_eV": null, "below_conduction_band_eV": null}, {"charges": "+1/0", "above_valence_band_eV": null, "below_conduction_band_eV": null}], "formation_energy_with_fermi_level_at_valence_band_top_eV": {"+2": -1.38, "+1": null, "0": 3.69}, "formation_energy_with_fermi_level_in_mid_gap_eV": null, "growth_for_these_energies": {"favours_the_defect": "most", "chemical_potentials_from_elements_at_0_K_eV": {"Mg": -2.87}, "in_equilibrium_with": ["the phases into which the crystal would decompose, in its place", "elemental Hg", "solid HgS from the Materials Project", "solid MgS from the Materials Project"]}, "opposite_growth": {"chemical_potentials_from_elements_at_0_K_eV": {"Mg": -3.35}, "in_equilibrium_with": ["the phases into which the crystal would decompose, in its place", "elemental S", "solid MgS from the Materials Project"], "adds_to_formation_energy_eV": 0.48}, "unpaired_electrons": {"+2": 0, "+1": 1, "0": 0}}, "ground_state": {"method": "r²SCAN", "program": "our DFT code", "energy_above_hull_meV_per_atom": 34, "magnetic_order": "none"}, "notes_on_the_results": {"notes": ["Aligned by the mean electrostatic potential, HSE06's valence-band top lies 0.41 eV below r²SCAN's, and its conduction-band bottom 0.17 eV above r²SCAN's, whose gap is 2.40 eV with the supercell's settings. These values leave out spin–orbit coupling, which narrows the ground state's gap by 0.02 eV. Unless it is said below, a deep level stays put while those edges move, so its depth changes by that edge's shift.", "The charges' crossing (+2/0) lies 2.54 eV above the valence-band top.", "At a charge of +2, it has 4 S at 2.40 Å. At a charge of 0, it has 4 S at 2.45 to 2.68 Å and 1 Hg at 2.59 Å, and one Hg atom has moved 1.0 Å off its site. At a charge of +1 the defect has the localised electron. 39% of its orbital is on one Hg, with 50% in all on four S nearby. The Hg's 4 bonds to S, of 2.45 to 2.80 Å, lengthen by between 0.16 and 0.30 Å.", "These energies put the crystal 34 meV per atom above its competing phases of other formulas, so it is taken as level with them, which narrows the chemical potentials' range or fixes them. From its element at 0 K, whatever else that would form, it costs 2.87 eV less.", "The following capture's numbers are only for information, and aren't settled, since the energy of one of its two charges isn't. At a charge of +1 the defect can capture a hole from the valence-band top, which frees 2.15 eV. The atoms then move, by 4.8 amu^½ Å in mass-weighted distance, and give 0.87 eV to phonons, so the emission peaks at 1.28 eV. Of that relaxation, 0.11 eV is the correction for the cell's size, mostly for the ions' polarisation beyond it. The motion and its forces are only those within the cell. By the forces that set off that motion, the phonons' mean energy is 27 meV, and so the Huang–Rhys factor is 32. That makes the band 0.36 eV wide at half its height in the cold, and 0.52 eV at 300 K. The two states' parabolas cross 0.47 eV up, which is the classical barrier to capture without light. Any error in HSE06's gap passes into these energies.", "No run was made at a negative charge, since the search stops where PBEsol shows no level of the defect's own for more electrons, so such a state isn't ruled out.", "At a charge of +1 the electron is loosely trapped. In our tests such ones came out up to 1.1 eV deeper than in HSE06, so that charge's energy and levels aren't settled. That charge may be the lowest in mid-gap, so the energy there isn't settled.", "These numbers aren't settled, and are only for information. The charges that came out stable are +2, +1 and 0. With the Fermi level at the valence-band top, the formation energy came out at 0.77 eV at a charge of +1. A localised carrier's energy is from an orbital of the distorted cell without it, and moves with its band edge from r²SCAN to HSE06. Counted from the valence-band top, the runs put the level (+2/+1) at 2.15 eV and the level (+1/0) at 2.92 eV. In mid-gap the formation energy came out at 1.60 eV.", "With the Fermi level less than 0.69 eV above the valence-band top its energy is below zero, so it would form until it had pushed the Fermi level back.", "Another form of this crystal is 4 meV per atom lower, so this one may be unstable to a distortion that this supercell can't hold."], "on_the_method": {"known_error": "This sort of defect wasn't checked systematically, but donors' levels deeper than 0.1 eV were 0.4 eV from measured ones on average, and anion vacancies' 0.6 eV; formation energies were 0.5 eV off for Schottky and Frenkel pairs, nearly all in halides, and a like calculation of neutral oxygen vacancies was 0.8 eV off."}}, "run_times": {"this_property": ["Our DFT code, r²SCAN single point (8 atoms, 54 k-points): 3 s on 4 vCPUs (AMD EPYC 9R45).", "Our DFT code, HSE06 single point with band energies (8 atoms, 54 k-points, bands at 2 k-points): 20 s on 16 vCPUs (AMD EPYC).", "Our DFT code, r²SCAN single point with band energies (8 atoms, 5×5×5 k-mesh, bands at 4 k-points): 5 s on 4 vCPUs (Intel Xeon 6975P-C).", "Our DFT code, r²SCAN DFPT Γ-point phonons, permittivity and Born charges with their ground state (8 atoms, 5×5×5 k-mesh, further k-points of its own for the field's response): 23 s on 16 vCPUs (AMD EPYC).", "pydefect, finite-size charge corrections, 12 runs: 2 to 3 s each on 4 vCPUs (Intel Xeon), summing to 27 s.", "Its runs, timed or not, include those on the perfect crystal, and any on an element, but not those behind its hull of competing phases."]}}